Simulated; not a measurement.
{"material": "amorphous SiO₂/largely crystalline HfO₂ with an oxide layer of 75% Lu and 25% Ho", "family": "dipole layers between amorphous silica and largely crystalline hafnia", "design": {"dopant": "Ho", "codopant": "Lu", "share": 75}, "added_cations_1e14_per_cm2": {"Ho": 1.81, "Lu": 5.44}, "method": "Learned potentials made this structure. NEP89 quenched the two films, and PET-MAD relaxed them, and then, with every mass set to 25 u, melted the middle of the stack at 5000 K, held it at 3200 K for 4.5 ps, cooled it to 1400 K in 9 ps and then to 100 K, and relaxed it. r²SCAN in our DFT code at 500 eV (PAW, Γ point, dipole correction) then relaxed it for up to 12 steps, towards 0.12 eV/Å. Atoms tagged 0 stayed where the potentials put them, and those tagged 2 moved as one body. The undoped stacks' and crystalline oxides' values were calculated beforehand in our DFT code, with the same PAW files. A threshold shift is the vacuum step of a blank, which is the same stack with a layer of HfO₂, less this stack's. The learned potential is poor for open 4f shells, so it melted Y in place of Ho, and only the DFT relaxation tells the two apart. There Ho is trivalent, with its 4f electrons held in the core, so their levels are left out of the gap.", "check_against_measurements": "This method missed its check: for six elements, differences between mean shifts were 0.32 V off, where 0.25 was allowed and predicting no change gives 0.44. That supports a large change's direction, and not its size. The other quantities are unchecked. No measured shift was compared for Ho. No measured shift was compared for Lu.", "limits": "There is no silicon channel, gate metal or fixed charge, and the layer was put at the interface by hand. The potentials have no explicit long-range electrostatics. PET-MAD's energies favour large dipoles more than r²SCAN's do, so it probably exaggerates differences between layers. The slab's free faces can set its gap. The melt's height is fixed by an assumed volume for each oxide, which the added thickness mostly repeats.", "note": "This is one small glass. Its step scatters from glass to glass by 0.6 to 1.2 V, depending on the layer, so only the mean of many is a prediction. A state's shares are as our DFT code divides it among the atoms, and another division would give other shares.", "caution": "Some of these results are doubtful; see the notes after them.", "zero_of_the_shifts": "The blank only adds HfO₂ to HfO₂, which should shift nothing, yet its vacuum step lies 0.26 ± 0.05 V from that of the stack with no layer, for an unknown cause. So the zero of these shifts is unsure by about that much, and those from the blank were mostly more negative than the measured ones. This layer's mean shift is negative from the blank and positive from the stack with no layer, so the calculation doesn't show which way it moves a threshold.", "threshold_shift_of_all_cells_V": {"mean": -0.136, "standard_error": 0.077, "cells": 128, "mean_from_the_stack_with_no_layer": 0.129}, "r2SCAN": {"vacuum_step_hafnia_less_silica_eV": -0.962, "slab_gap_eV": 4.3, "highest_filled_state_shares": {"O": 0.88, "Si": 0.03, "Hf": 0.0, "Lu": 0.09, "Ho": 0.0}, "lowest_empty_state_shares": {"O": 0.39, "Si": 0.0, "Hf": 0.6, "Lu": 0.01, "Ho": 0.01}, "threshold_shift_V": 0.508, "largest_force_left_eV_per_angstrom": 0.094, "dopants": {"Ho": {"effective_coordination_number": 5.53, "oxygen_bond_angstrom": 2.27, "share_of_its_oxygens_on_Si": 0.08, "share_of_its_oxygens_on_Hf": 0.83}, "Lu": {"effective_coordination_number": 5.18, "oxygen_bond_angstrom": 2.199, "share_of_its_oxygens_on_Si": 0.57, "share_of_its_oxygens_on_Hf": 0.63}}, "Si_O_Si_bridges": 39, "oxygens_on_one_Si": 18, "O_O_bonds": 0}, "structure_from_the_learned_potentials": {"cell_angstrom": [10.5, 10.5, 29.0], "elements": "O O Si Si Si O O O Si O O Si O O Si O Si O Si Si O O O O O Si O Si O O O O Si O Si Si O O Si O O O O Si O O O O O O Si O O Si O O O O O O Si O Si O Si Si O O O Si Si O O O O O O O Hf O O Hf O Hf O Hf Hf O Hf O Hf Hf O O Hf O O O Hf O O O O O O Hf O O Hf O O Hf O O Hf O Hf O Hf O Hf Hf Hf O Hf O Hf O O O Hf O O O O O O O O O Hf O O Hf Lu O O O Lu O O O O O Lu Lu O Lu O Ho Lu Ho O O", "tags": "11100011100110011011101000011110000000100010011110101111001111101011100022111121112122111221121122212221122111211111211112212211121212112211111211111111111111111111", "positions_angstrom": [[0.857, 1.25, 15.582], [9.2, 0.751, 10.637], [1.498, 5.923, 11.189], [5.177, 0.056, 6.757], [10.236, 8.836, 7.143], [8.065, 0.122, 8.456], [5.465, 0.4, 14.513], [3.82, 0.666, 10.159], [1.717, 1.61, 14.25], [1.141, 4.42, 7.537], [4.697, 5.555, 5.577], [7.875, 2.108, 14.32], [2.67, 7.565, 14.53], [2.021, 5.082, 5.172], [1.091, 3.98, 5.97], [1.568, 7.47, 11.606], [1.966, 9.05, 11.807], [6.965, 6.523, 6.72], [9.008, 9.969, 9.59], [4.729, 4.027, 9.132], [1.266, 6.073, 9.582], [5.476, 10.496, 8.32], [8.012, 6.748, 9.128], [4.266, 1.364, 6.358], [8.49, 2.088, 6.728], [3.159, 6.142, 5.702], [2.283, 10.496, 5.387], [5.257, 1.038, 9.535], [0.478, 4.833, 11.851], [1.557, 2.141, 10.064], [4.904, 5.849, 12.975], [9.384, 10.019, 6.347], [2.674, 8.983, 5.9], [4.204, 9.258, 6.478], [2.622, 1.268, 6.37], [8.585, 3.684, 6.384], [8.774, 4.814, 7.564], [2.877, 6.382, 7.29], [2.282, 0.807, 9.621], [6.706, 0.15, 6.151], [2.934, 7.616, 5.018], [1.292, 8.655, 6.732], [7.771, 1.41, 12.86], [8.154, 0.487, 6.878], [1.854, 2.555, 5.792], [8.237, 8.909, 10.505], [3.208, 4.514, 9.045], [3.467, 9.175, 12.33], [5.201, 4.358, 10.673], [9.471, 7.399, 6.95], [4.369, 4.624, 12.013], [7.084, 4.106, 5.793], [6.609, 7.09, 11.464], [7.891, 1.661, 11.259], [6.493, 1.151, 10.586], [5.787, 8.126, 13.841], [10.009, 3.853, 5.537], [5.543, 4.683, 7.94], [1.634, 10.004, 10.507], [9.124, 6.654, 11.586], [8.024, 7.304, 10.656], [2.887, 5.228, 11.727], [1.12, 8.082, 14.321], [2.164, 1.002, 7.93], [6.235, 6.831, 13.021], [2.068, 5.464, 8.353], [8.496, 3.133, 11.102], [5.031, 2.486, 8.886], [4.193, 3.478, 13.137], [8.352, 6.4, 7.583], [6.032, 5.204, 6.467], [10.206, 9.215, 8.724], [9.347, 3.386, 22.337], [1.841, 10.247, 21.718], [9.849, 1.953, 20.202], [10.467, 4.311, 18.113], [5.276, 9.324, 19.242], [4.756, 6.814, 18.398], [3.284, 8.647, 22.167], [4.428, 9.142, 16.254], [1.506, 5.075, 16.023], [0.263, 6.588, 16.515], [9.926, 8.73, 23.982], [5.755, 3.747, 20.834], [1.872, 1.652, 23.643], [3.053, 1.61, 21.98], [4.23, 9.294, 14.21], [4.996, 5.733, 21.044], [4.513, 2.131, 14.833], [4.101, 3.429, 22.133], [8.658, 1.467, 22.132], [0.722, 0.157, 19.918], [0.204, 8.709, 19.956], [6.782, 4.803, 22.877], [5.915, 10.443, 20.958], [2.336, 5.107, 19.987], [9.738, 7.08, 22.096], [7.184, 7.793, 23.908], [5.909, 6.667, 22.956], [8.822, 3.468, 14.422], [9.852, 10.222, 21.842], [1.477, 3.602, 21.843], [1.953, 8.698, 23.797], [6.984, 1.966, 21.021], [9.776, 10.472, 18.492], [0.598, 6.973, 23.557], [1.695, 6.862, 21.858], [2.02, 1.881, 20.195], [8.678, 5.336, 18.631], [10.002, 7.009, 18.38], [1.864, 5.077, 23.866], [3.604, 1.7, 18.605], [9.677, 2.104, 17.2], [6.97, 0.931, 18.366], [8.327, 2.195, 18.665], [1.984, 6.942, 17.907], [8.692, 5.29, 22.098], [2.382, 3.018, 14.918], [0.903, 3.642, 19.847], [8.154, 9.117, 16.994], [1.162, 6.964, 19.823], [2.995, 5.223, 22.158], [0.484, 3.435, 23.537], [7.597, 3.85, 17.691], [8.354, 8.59, 22.503], [9.868, 1.47, 23.825], [8.8, 8.674, 18.819], [7.65, 4.421, 20.227], [7.493, 6.965, 18.749], [7.351, 10.383, 22.501], [5.904, 7.429, 19.904], [9.888, 5.261, 23.878], [8.954, 5.737, 16.401], [5.368, 8.438, 21.72], [7.378, 6.899, 21.485], [2.916, 8.137, 20.23], [3.914, 6.813, 23.218], [4.28, 0.071, 22.405], [4.486, 1.614, 16.798], [7.619, 9.154, 20.348], [0.776, 3.162, 16.536], [4.546, 1.337, 20.321], [4.716, 3.579, 19.111], [0.66, 10.32, 23.431], [0.115, 2.753, 11.304], [0.996, 9.254, 13.191], [7.326, 5.953, 13.871], [3.051, 0.708, 14.166], [3.126, 5.215, 14.506], [2.335, 0.017, 18.547], [10.106, 5.252, 20.363], [0.515, 8.594, 15.793], [2.151, 3.069, 17.981], [0.209, 6.703, 14.264], [9.334, 5.421, 13.201], [7.073, 4.692, 15.711], [8.12, 0.883, 15.352], [3.5, 8.626, 18.104], [6.454, 2.831, 14.802], [6.316, 10.336, 16.579], [9.769, 0.004, 16.336], [3.621, 5.116, 17.935], [0.797, 1.854, 13.006], [4.624, 4.773, 15.885]]}, "structure_after_r2SCAN": {"cell_angstrom": [10.5, 10.5, 29.0], "elements": "O O Si Si Si O O O Si O O Si O O Si O Si O Si Si O O O O O Si O Si O O O O Si O Si Si O O Si O O O O Si O O O O O O Si O O Si O O O O O O Si O Si O Si Si O O O Si Si O O O O O O O Hf O O Hf O Hf O Hf Hf O Hf O Hf Hf O O Hf O O O Hf O O O O O O Hf O O Hf O O Hf O O Hf O Hf O Hf O Hf Hf Hf O Hf O Hf O O O Hf O O O O O O O O O Hf O O Hf Lu O O O Lu O O O O O Lu Lu O Lu O Ho Lu Ho O O", "tags": "11100011100110011011101000011110000000100010011110101111001111101011100022111121112122111221121122212221122111211111211112212211121212112211111211111111111111111111", "positions_angstrom": [[0.727, 1.569, 15.398], [9.213, 0.789, 10.614], [1.403, 6.139, 11.141], [5.177, 0.056, 6.757], [10.236, 8.836, 7.143], [8.065, 0.122, 8.456], [5.372, 0.713, 14.301], [3.788, 0.721, 10.146], [1.593, 1.918, 14.065], [1.141, 4.42, 7.537], [4.697, 5.555, 5.577], [7.796, 2.446, 14.175], [2.549, 7.887, 14.419], [2.021, 5.082, 5.172], [1.091, 3.98, 5.97], [1.339, 7.701, 11.476], [1.839, 9.243, 11.7], [6.965, 6.523, 6.72], [9.035, 10.002, 9.587], [4.729, 4.065, 9.138], [1.2, 6.104, 9.528], [5.476, 10.496, 8.32], [7.96, 6.803, 9.087], [4.266, 1.364, 6.358], [8.49, 2.088, 6.728], [3.159, 6.142, 5.702], [2.283, 10.496, 5.387], [5.241, 1.044, 9.534], [0.492, 5.043, 11.93], [1.593, 2.315, 10.011], [4.853, 6.088, 12.91], [9.384, 10.019, 6.347], [2.674, 8.983, 5.9], [4.204, 9.258, 6.478], [2.622, 1.268, 6.37], [8.585, 3.684, 6.384], [8.774, 4.814, 7.564], [2.877, 6.382, 7.29], [2.263, 0.942, 9.598], [6.706, 0.15, 6.151], [2.934, 7.616, 5.018], [1.292, 8.655, 6.732], [7.788, 1.721, 12.735], [8.154, 0.487, 6.878], [1.854, 2.555, 5.792], [8.284, 8.951, 10.52], [3.197, 4.529, 9.057], [3.357, 9.309, 12.179], [5.206, 4.544, 10.633], [9.471, 7.399, 6.95], [4.313, 4.902, 11.905], [7.084, 4.106, 5.793], [6.514, 7.279, 11.354], [7.895, 1.743, 11.112], [6.482, 1.115, 10.577], [5.699, 8.428, 13.682], [10.009, 3.853, 5.537], [5.543, 4.683, 7.94], [1.522, 10.19, 10.418], [9.005, 6.614, 11.506], [7.964, 7.369, 10.597], [2.88, 5.61, 11.603], [1.018, 8.453, 14.243], [2.164, 1.002, 7.93], [6.15, 7.102, 12.918], [2.068, 5.464, 8.353], [8.438, 3.187, 10.715], [5.037, 2.521, 8.938], [4.05, 3.745, 12.986], [8.352, 6.4, 7.583], [6.032, 5.204, 6.467], [10.206, 9.215, 8.724], [9.178, 3.784, 22.1], [1.673, 10.644, 21.481], [9.709, 2.356, 19.995], [10.343, 4.746, 17.867], [5.104, 9.708, 18.99], [4.564, 7.184, 18.167], [3.115, 9.044, 21.93], [4.304, 9.486, 16.048], [1.352, 5.421, 15.801], [0.101, 6.919, 16.353], [9.757, 9.128, 23.744], [5.57, 4.132, 20.586], [1.703, 2.049, 23.406], [2.884, 2.008, 21.743], [4.135, 9.599, 14.025], [4.825, 6.124, 20.812], [4.411, 2.416, 14.615], [3.932, 3.826, 21.896], [8.49, 1.865, 21.895], [0.568, 0.551, 19.686], [0.055, 9.105, 19.722], [6.614, 5.2, 22.64], [5.751, 10.827, 20.711], [2.167, 5.499, 19.753], [9.569, 7.478, 21.859], [7.016, 8.191, 23.671], [5.74, 7.064, 22.719], [8.825, 3.727, 14.32], [9.684, 10.619, 21.605], [1.308, 4.0, 21.606], [1.784, 9.096, 23.56], [6.858, 2.357, 20.708], [9.546, 10.874, 18.336], [0.43, 7.37, 23.32], [1.527, 7.26, 21.621], [1.869, 2.278, 19.962], [8.509, 5.698, 18.426], [9.823, 7.379, 18.197], [1.696, 5.475, 23.629], [3.456, 2.094, 18.363], [9.561, 2.476, 17.046], [6.789, 1.28, 18.141], [8.152, 2.522, 18.484], [1.813, 7.301, 17.696], [8.523, 5.688, 21.861], [2.243, 3.334, 14.726], [0.737, 4.023, 19.607], [8.01, 9.454, 16.788], [0.989, 7.347, 19.612], [2.827, 5.62, 21.92], [0.315, 3.832, 23.3], [7.443, 4.176, 17.503], [8.186, 8.987, 22.266], [9.699, 1.867, 23.588], [8.632, 9.035, 18.618], [7.465, 4.833, 20.016], [7.319, 7.327, 18.531], [7.183, 10.781, 22.264], [5.716, 7.807, 19.665], [9.72, 5.658, 23.641], [8.78, 6.086, 16.188], [5.2, 8.836, 21.482], [7.208, 7.305, 21.253], [2.752, 8.532, 19.999], [3.745, 7.211, 22.981], [4.111, 0.468, 22.168], [4.376, 1.955, 16.584], [7.438, 9.541, 20.12], [0.602, 3.513, 16.294], [4.401, 1.757, 20.092], [4.521, 3.993, 18.875], [0.491, 10.717, 23.194], [0.05, 3.033, 11.096], [0.904, 9.563, 13.067], [7.241, 6.265, 13.795], [2.927, 1.006, 13.972], [2.983, 5.533, 14.322], [2.177, 0.406, 18.314], [9.934, 5.626, 20.14], [0.417, 8.983, 15.698], [1.994, 3.436, 17.74], [0.074, 7.11, 14.169], [9.281, 5.672, 13.28], [6.79, 5.051, 15.602], [7.942, 1.244, 15.249], [3.31, 9.004, 17.866], [6.357, 3.202, 14.558], [6.189, 10.656, 16.386], [9.621, 0.373, 16.182], [3.391, 5.507, 17.726], [0.659, 2.134, 12.829], [4.479, 5.136, 15.736]]}, "notes_on_the_results": {"known_limit": "Where our DFT code holds a lanthanide's 4f shell in the core, it uses pslibrary's PAW files with an added f projector. That projector was set by agreement with VASP, so a repeat in VASP isn't wholly independent. "}, "run_times": ["melt and quench of 2 cells with the learned potential PET-MAD, 64 runs (164 atoms): 2,231 to 6,120 s each on 4 vCPUs (AMD EPYC, Intel Xeon).", "r²SCAN relaxation in our DFT code, 128 runs (164 atoms): 119 to 1,340 s each on 16 vCPUs (AMD EPYC, Intel Xeon).", "HSE06 single point in our DFT code, 4 runs (164 atoms): 562 to 1,025 s each on 16 vCPUs (AMD EPYC, Intel Xeon)."]}